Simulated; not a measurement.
{"material": "amorphous SiO₂/largely crystalline HfO₂ with an oxide layer of Be, at 3.6×10¹⁴ cations/cm²", "family": "thinner and thicker dipole layers between amorphous silica and largely crystalline hafnia", "design": {"dopant": "Be", "codopant": null, "share": 50, "cations": 4}, "added_cations_1e14_per_cm2": {"Be": 3.63}, "method": "Learned potentials made this structure. NEP89 quenched the two films, and PET-MAD relaxed them, and then, with every mass set to 25 u, melted the middle of the stack at 5000 K, held it at 3200 K for 4.5 ps, cooled it to 1400 K in 9 ps and then to 100 K, and relaxed it. r²SCAN at 500 eV (PAW, Γ point, dipole correction) then relaxed it for up to 12 steps, towards 0.12 eV/Å. Atoms tagged 0 stayed where the potentials put them, and those tagged 2 moved as one body. The undoped stacks' and crystalline oxides' values were calculated beforehand in the DFT code, with the same PAW files. A threshold shift is the vacuum step of a blank, which is the same stack with a layer of HfO₂, less this stack's. The blank's layer has as many cations as this one. What HSE06 adds to the blank is taken from a blank with eight. No cell was tested for whether bonds still join the silica to the hafnia.", "check_against_measurements": "At this dose the method failed its check. With La, Al and Y, mean shifts from the blank were 0.165 V off, where predicting no shift gives 0.166, though the three came out in the measured order. From the stack with no layer, which wasn't the check's zero, they were 0.05 V off. The measured values were interpolated or scaled from other doses, and the other elements and quantities are unchecked at this one. No measured shift was compared for Be.", "limits": "There is no silicon channel, gate metal or fixed charge, and the layer was put at the interface by hand. The potentials have no explicit long-range electrostatics. PET-MAD's energies favour large dipoles more than r²SCAN's do, so it probably exaggerates differences between layers. The slab's free faces can set its gap. The melt's height is fixed by an assumed volume for each oxide, which the added thickness mostly repeats.", "note": "This is one small glass. Its step scatters from glass to glass by 0.6 to 1.2 V, depending on the layer, so only the mean of many is a prediction. A state's shares are as the DFT code divides it among the atoms, and another division would give other shares.", "zero_of_the_shifts": "The blank only adds HfO₂ to HfO₂, which should shift nothing, yet its vacuum step lies 0.21 ± 0.05 V from that of the stack with no layer, for an unknown cause. So the zero of these shifts is unsure by about that much, and those from the blank were mostly more negative than the measured ones.", "threshold_shift_of_all_cells_V": {"mean": 0.007, "standard_error": 0.064, "cells": 128, "mean_from_the_stack_with_no_layer": 0.22}, "r2SCAN": {"vacuum_step_hafnia_less_silica_eV": -1.522, "slab_gap_eV": 4.143, "highest_filled_state_shares": {"O": 0.94, "Si": 0.05, "Hf": 0.0, "Be": 0.01}, "lowest_empty_state_shares": {"O": 0.39, "Si": 0.0, "Hf": 0.61, "Be": 0.0}, "threshold_shift_V": -0.18, "largest_force_left_eV_per_angstrom": 0.095, "dopants": {"Be": {"effective_coordination_number": 2.86, "oxygen_bond_angstrom": 1.54, "share_of_its_oxygens_on_Si": 0.45, "share_of_its_oxygens_on_Hf": 0.64}}, "Si_O_Si_bridges": 44, "oxygens_on_one_Si": 7, "O_O_bonds": 0}, "structure_from_the_learned_potentials": {"cell_angstrom": [10.5, 10.5, 27.0], "elements": "O Si Si O O Si Si O O Si O O Si O O O O O Si O O O O O O O O O Si O O Si O O O Si Si O O O Si O O O Si O O Si O O Si Si Si O Si O O O O Si O O Si Si Si O Si Si O O O O O O Hf O Hf Hf O O O O Hf Hf O Hf O O O O O O Hf Hf O O Hf Hf O O Hf O O Hf Hf O O O O Hf Hf O O Hf O O Hf O O O O O Hf O O Hf O Hf O Hf O O O O Hf O O O Hf O O O O Hf Be O O Be Be O O Be", "tags": "01110100000101101000111101010101000000001111011110100011100101011101100111221122212122111222121122112212222111121121112212121211122222121122112111111111", "positions_angstrom": [[0.079, 10.281, 7.616], [6.369, 1.856, 11.121], [7.479, 5.732, 10.605], [0.921, 3.788, 9.75], [1.404, 2.57, 7.412], [6.069, 3.87, 8.788], [5.028, 10.358, 6.98], [2.867, 2.865, 5.302], [10.083, 4.404, 7.635], [9.795, 4.608, 6.024], [2.537, 8.238, 8.384], [5.84, 2.656, 9.816], [1.362, 2.436, 5.79], [0.81, 9.273, 13.398], [3.832, 0.456, 10.59], [9.0, 10.304, 5.457], [8.555, 6.842, 10.326], [5.268, 10.115, 8.559], [1.043, 3.939, 8.212], [8.203, 4.44, 5.673], [8.698, 9.275, 9.419], [3.822, 6.51, 12.01], [7.887, 2.306, 11.5], [2.613, 0.985, 12.903], [4.459, 1.349, 6.676], [9.766, 0.617, 12.361], [0.972, 0.906, 5.4], [5.062, 8.569, 10.826], [0.024, 10.211, 5.978], [1.594, 4.998, 12.082], [4.045, 9.175, 6.447], [3.584, 1.586, 11.734], [6.815, 3.069, 7.456], [0.403, 8.743, 5.457], [2.076, 5.134, 7.817], [9.358, 0.05, 8.668], [3.682, 5.298, 8.039], [0.218, 3.483, 5.263], [10.279, 6.094, 5.574], [7.656, 1.917, 5.337], [4.415, 7.951, 12.225], [2.472, 10.1, 15.059], [7.456, 4.349, 14.609], [10.456, 2.917, 11.815], [0.621, 7.326, 6.197], [2.077, 6.38, 9.942], [6.444, 0.277, 10.779], [5.12, 10.046, 10.162], [9.086, 8.652, 12.087], [2.228, 7.192, 5.986], [9.704, 9.737, 13.126], [4.264, 2.882, 6.148], [7.805, 0.562, 6.202], [8.265, 0.832, 7.747], [9.442, 1.773, 11.313], [4.902, 5.046, 9.204], [7.378, 4.735, 9.392], [6.435, 10.212, 6.198], [4.238, 3.925, 7.405], [2.336, 10.002, 13.471], [4.31, 6.599, 7.285], [0.394, 8.242, 10.227], [3.308, 7.849, 6.995], [1.314, 3.664, 11.309], [1.289, 7.48, 9.088], [9.731, 1.156, 9.828], [7.058, 3.302, 5.885], [9.318, 8.28, 10.537], [3.319, 9.066, 12.659], [5.545, 3.432, 5.268], [0.199, 7.421, 7.782], [6.315, 10.329, 14.83], [1.904, 2.326, 16.556], [4.829, 7.131, 18.049], [4.289, 3.678, 20.211], [0.408, 3.681, 21.685], [5.786, 9.074, 17.595], [0.705, 5.518, 17.578], [5.705, 5.433, 19.728], [3.175, 5.428, 19.923], [2.849, 0.177, 21.733], [7.12, 3.595, 17.741], [6.953, 1.927, 21.311], [8.448, 3.808, 16.219], [8.426, 5.429, 19.923], [6.954, 8.927, 21.311], [9.511, 1.988, 16.105], [8.988, 9.914, 14.514], [2.265, 7.344, 14.696], [8.098, 7.177, 21.735], [5.658, 3.681, 21.683], [5.702, 1.931, 19.726], [3.356, 6.86, 16.186], [1.704, 8.926, 21.313], [9.853, 7.196, 18.087], [6.903, 0.335, 17.781], [1.704, 5.427, 21.314], [4.291, 7.179, 20.212], [5.095, 5.757, 15.647], [7.536, 5.868, 16.99], [1.704, 1.928, 21.311], [0.408, 0.181, 21.684], [4.697, 1.785, 15.839], [9.541, 3.678, 20.211], [9.54, 7.18, 20.211], [0.407, 7.183, 21.687], [0.453, 1.932, 19.728], [9.636, 0.056, 17.878], [1.672, 0.087, 17.783], [8.77, 7.173, 16.116], [5.756, 5.287, 17.604], [3.176, 8.927, 19.923], [10.079, 3.723, 18.05], [6.436, 5.903, 14.005], [8.099, 0.177, 21.734], [4.583, 3.659, 18.099], [8.204, 0.257, 16.154], [2.714, 2.809, 11.206], [2.849, 7.175, 21.736], [3.175, 1.93, 19.922], [7.596, 8.704, 16.757], [8.426, 8.929, 19.923], [3.076, 0.791, 16.495], [2.85, 3.677, 21.737], [1.999, 7.486, 17.642], [9.54, 0.179, 20.21], [4.418, 0.213, 18.026], [5.834, 2.05, 17.582], [9.909, 5.365, 16.028], [4.289, 0.179, 20.21], [5.657, 0.182, 21.684], [0.455, 5.433, 19.729], [8.426, 1.929, 19.921], [5.657, 7.182, 21.687], [0.625, 8.886, 17.666], [0.454, 8.932, 19.727], [4.71, 8.644, 15.953], [7.898, 7.061, 14.372], [6.954, 5.427, 21.313], [5.704, 8.931, 19.728], [6.745, 5.581, 11.955], [2.402, 5.182, 16.748], [8.1, 3.677, 21.736], [0.348, 1.816, 17.591], [2.498, 6.022, 11.4], [0.02, 8.296, 15.807], [5.126, 2.027, 12.22], [1.048, 8.171, 14.677], [5.555, 9.0, 14.669], [7.11, 1.977, 15.785], [5.482, 7.919, 13.48], [5.924, 1.269, 15.054]]}, "structure_after_r2SCAN": {"cell_angstrom": [10.5, 10.5, 27.0], "elements": "O Si Si O O Si Si O O Si O O Si O O O O O Si O O O O O O O O O Si O O Si O O O Si Si O O O Si O O O Si O O Si O O Si Si Si O Si O O O O Si O O Si Si Si O Si Si O O O O O O Hf O Hf Hf O O O O Hf Hf O Hf O O O O O O Hf Hf O O Hf Hf O O Hf O O Hf Hf O O O O Hf Hf O O Hf O O Hf O O O O O Hf O O Hf O Hf O Hf O O O O Hf O O O Hf O O O O Hf Be O O Be Be O O Be", "tags": "01110100000101101000111101010101000000001111011110100011100101011101100111221122212122111222121122112212222111121121112212121211122222121122112111111111", "positions_angstrom": [[0.079, 10.281, 7.616], [6.357, 1.799, 11.114], [7.541, 5.69, 10.536], [0.943, 3.73, 9.746], [1.404, 2.57, 7.412], [6.05, 3.852, 8.781], [5.028, 10.358, 6.98], [2.867, 2.865, 5.302], [10.083, 4.404, 7.635], [9.795, 4.608, 6.024], [2.537, 8.238, 8.384], [5.858, 2.634, 9.819], [1.362, 2.436, 5.79], [0.827, 9.078, 13.291], [3.826, 0.339, 10.599], [9.0, 10.304, 5.457], [8.618, 6.796, 10.252], [5.268, 10.115, 8.559], [1.043, 3.939, 8.212], [8.203, 4.44, 5.673], [8.656, 9.246, 9.341], [3.861, 6.352, 11.858], [7.872, 2.218, 11.532], [2.653, 0.796, 12.925], [4.459, 1.349, 6.676], [9.785, 0.552, 12.424], [0.972, 0.906, 5.4], [5.12, 8.468, 10.773], [0.024, 10.211, 5.978], [1.607, 4.912, 12.071], [4.045, 9.175, 6.447], [3.57, 1.462, 11.746], [6.815, 3.069, 7.456], [0.403, 8.743, 5.457], [2.076, 5.134, 7.817], [9.358, 0.05, 8.668], [3.682, 5.298, 8.039], [0.218, 3.483, 5.263], [10.279, 6.094, 5.574], [7.656, 1.917, 5.337], [4.463, 7.776, 12.137], [2.467, 9.786, 14.998], [7.492, 4.072, 14.528], [10.422, 2.87, 11.817], [0.621, 7.326, 6.197], [1.967, 6.382, 9.961], [6.438, 0.221, 10.772], [5.132, 9.966, 10.154], [9.038, 8.613, 12.004], [2.228, 7.192, 5.986], [9.732, 9.607, 13.077], [4.264, 2.882, 6.148], [7.805, 0.562, 6.202], [8.265, 0.832, 7.747], [9.427, 1.696, 11.362], [4.873, 5.023, 9.217], [7.371, 4.739, 9.302], [6.435, 10.212, 6.198], [4.238, 3.925, 7.405], [2.358, 9.786, 13.402], [4.31, 6.599, 7.285], [0.386, 8.344, 10.179], [3.308, 7.849, 6.995], [1.3, 3.576, 11.314], [1.27, 7.51, 9.085], [9.729, 1.086, 9.876], [7.058, 3.302, 5.885], [9.302, 8.272, 10.458], [3.348, 8.869, 12.585], [5.545, 3.432, 5.268], [0.199, 7.421, 7.782], [6.362, 10.025, 14.775], [1.967, 1.996, 16.48], [4.884, 6.817, 17.977], [4.362, 3.354, 20.138], [0.48, 3.357, 21.613], [5.83, 8.758, 17.528], [0.746, 5.201, 17.494], [5.778, 5.109, 19.656], [3.248, 5.104, 19.85], [2.922, -0.147, 21.661], [7.174, 3.291, 17.663], [7.026, 1.603, 21.239], [8.491, 3.511, 16.131], [8.499, 5.104, 19.851], [7.027, 8.602, 21.239], [9.562, 1.685, 16.05], [9.052, 9.661, 14.487], [2.285, 7.066, 14.59], [8.171, 6.852, 21.663], [5.731, 3.357, 21.611], [5.775, 1.607, 19.653], [3.376, 6.553, 16.069], [1.777, 8.601, 21.24], [9.914, 6.88, 18.008], [6.946, 0.029, 17.718], [1.777, 5.103, 21.241], [4.364, 6.854, 20.14], [5.136, 5.475, 15.564], [7.588, 5.552, 16.908], [1.777, 1.603, 21.239], [0.481, -0.143, 21.612], [4.742, 1.458, 15.775], [9.614, 3.354, 20.139], [9.613, 6.855, 20.139], [0.48, 6.858, 21.615], [0.526, 1.608, 19.655], [9.695, -0.259, 17.812], [1.73, -0.229, 17.724], [8.82, 6.875, 16.047], [5.803, 4.984, 17.524], [3.249, 8.603, 19.851], [10.148, 3.41, 17.974], [6.486, 5.635, 13.941], [8.172, -0.148, 21.662], [4.641, 3.346, 18.022], [8.254, -0.031, 16.117], [2.656, 2.658, 11.239], [2.922, 6.851, 21.663], [3.248, 1.606, 19.85], [7.64, 8.39, 16.71], [8.498, 8.604, 19.851], [3.131, 0.456, 16.426], [2.923, 3.353, 21.664], [2.071, 7.202, 17.54], [9.612, -0.145, 20.138], [4.467, -0.107, 17.961], [5.887, 1.748, 17.514], [9.957, 5.063, 15.943], [4.362, -0.146, 20.138], [5.73, -0.142, 21.612], [0.528, 5.108, 19.656], [8.499, 1.605, 19.849], [5.73, 6.857, 21.614], [0.682, 8.575, 17.596], [0.527, 8.607, 19.655], [4.727, 8.362, 15.888], [7.926, 6.804, 14.316], [7.027, 5.103, 21.24], [5.777, 8.607, 19.656], [6.844, 5.446, 11.891], [2.439, 4.878, 16.651], [8.173, 3.353, 21.663], [0.412, 1.506, 17.516], [2.477, 5.937, 11.358], [0.067, 8.005, 15.73], [5.104, 1.944, 12.202], [1.088, 7.933, 14.589], [5.574, 8.728, 14.604], [7.159, 1.686, 15.716], [5.506, 7.683, 13.404], [5.976, 0.96, 15.002]]}, "run_times": ["melt and quench of 2 cells with the learned potential PET-MAD, 64 runs (152 atoms): 2,042 to 4,110 s each on 4 vCPUs (AMD EPYC, Intel Xeon).", "r²SCAN relaxation, 128 runs (152 atoms): 95 to 919 s each on 16 vCPUs (AMD EPYC, Intel Xeon).", "HSE06 single point, 4 runs (152 atoms): 384 to 696 s each on 16 vCPUs (AMD EPYC, Intel Xeon)."]}